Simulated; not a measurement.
{"formula": "CsPbCl3", "space_group": "Pm-3m", "property": "relaxed structure and ground state", "method": {"name": "r²SCAN", "program": "dft", "spin_orbit_shift_from": {"band gap": "r²SCAN+SOC", "formation energy": "r²SCAN+SOC"}, "in_general": "The crystal is relaxed with density functional theory in a plane-wave PAW code, using r²SCAN, a meta-GGA functional, with spin. DFT starts from a learned potential's guess (PET-MAD or PET-OMat) where that lies near the starting structure, and from the starting structure too where the guess goes far. A few collinear magnetic orders are tried wherever a moment survives, and the relaxation keeps the starting symmetry unless such an order lowers it. All this is at 0 K, for perfectly ordered crystals, without zero-point energy, spin–orbit coupling, a Hubbard U or long-range dispersion forces."}, "values": {"volume_Å3_per_atom": 36.52, "density_g_per_cm3": 4.06, "formation_energy_eV_per_atom": -1.767, "cohesive_energy_eV_per_atom": 3.25, "band_gap_eV": 2.46, "least_direct_gap_eV": 2.46, "formation_energy_with_spin_orbit_eV_per_atom": -1.706, "band_gap_with_spin_orbit_eV": 1.17, "magnetic_order": "none"}, "structure": {"cell": {"a": 5.673}, "sites": [["Cs", "1a", 0, 0, 0], ["Pb", "1b", 0.5, 0.5, 0.5], ["Cl", "3c", 0, 0.5, 0.5]], "relaxed_in": "r²SCAN", "starting_structure": "a calculated one from the Materials Project", "before_relaxation": {"space_group": "Pm-3m", "cell": {"a": 5.68}, "sites": [["Cs", "1a", 0, 0, 0], ["Pb", "1b", 0.5, 0.5, 0.5], ["Cl", "3c", 0, 0.5, 0.5]]}}, "notes_on_the_results": {"notes": ["Relaxed CsPbCl₃: space group Pm-3m, 5 atoms in the primitive cell, 36.52 Å³ per atom, 4.06 g/cm³", "Neighbours: Cs has 12 Cl at 4.01 Å [CsCl₁₂ cuboctahedron]. Pb has 6 Cl at 2.84 Å [PbCl₆ octahedron]. Cl has 2 Pb at 2.84 Å (180° apart) and 4 Cs at 4.01 Å.", "Formation energy: −1.767 eV per atom, from bcc Cs (space group Im-3m), fcc Pb (space group Fm-3m) and Cl₂ molecules.", "Magnetism: no moments survive from a start with parallel spins.", "Band gap (r²SCAN): 2.46 eV, direct, at R.", "Band gap in r²SCAN, with spin–orbit coupling: 1.17 eV, against 2.46 eV without it. With it the gap is direct, or nearly so.", "In r²SCAN the coupling raises the formation energy by 0.061 eV per atom, to −1.706."]}, "run_times": {"this_calculation": ["r²SCAN single point, 2 runs (5 atoms): 4 s (32 k-points) and 5 s (54 k-points, spin-polarised) on 4 vCPUs.", "r²SCAN relaxation, 2 runs (5 atoms, 4 steps): 6 s (54 k-points) and 9 s (256 k-points) on 4 vCPUs (AMD EPYC).", "r²SCAN single point with band energies, 2 runs (5 atoms, 54 k-points): 3 s (bands at 2 k-points) and 4 s (bands at 28 k-points) on 4 vCPUs (AMD EPYC).", "r²SCAN+SOC single point with band energies (5 atoms, 32 k-points, bands at 7 k-points): 9 s on 4 vCPUs (AMD EPYC).", "r²SCAN+SOC single point with band energies (5 atoms, 32 k-points, with a search for the band edges over many further k-points): 10 s on 16 vCPUs (AMD EPYC).", "Together these used 5.3 vCPU-minutes."]}}